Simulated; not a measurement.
{"formula": "Cs2VOF5", "space_group": "I4mm", "property": "effective masses", "method": {"name": "r²SCAN without spin–orbit coupling or phonons, as the bare bands' conductivity masses, averaged over each edge's carriers at 300 K", "program": "The DFT code and BoltzTraP2 26.3.1"}, "notes": ["A carrier's mass is the harmonic mean over directions.", "The distance to the next band is the least at one k-point, among the states within 0.1 eV of the edge.", "A density-of-states mass gives the effective density of states at 300 K, and can lie under the conductivity mass where a band isn't parabolic.", "Values are capped at 50 mₑ. A heavier mass is only rough, and the interpolation's noise can make it far too light.", "Coordinates of k are in the reciprocal axes of the conventional cell.", "The remaining notes are on the crystal's structure and ground state.", "In a chromate or an alkali metal's vanadate, the gap in r²SCAN can be too wide, as four were by 15 to 23% in our tests."], "caution": "Some of these results are doubtful; see the notes after them.", "structure": {"cell": {"a": 6.277, "c": 9.212}, "sites": [["Cs", "4b", 0, 0.5, 0], ["V", "2a", 0, 0, 0.2395], ["O", "2a", 0, 0, 0.0644], ["F", "2a", 0, 0, 0.4539], ["F", "8c", 0.2062, 0.2062, 0.2588]], "relaxed_in": "r²SCAN", "starting_structure": "a calculated one from the Alexandria database"}, "values": {"electron_mass_mₑ": 35, "electron_masses_by_direction_mₑ": {"in the ab plane": 31, "along c": 50}, "electron_density_of_states_mass_mₑ": 15, "effective_density_of_conduction_states_at_300_K_per_cm3": 1.5e+21, "conduction_bottom_at": "zone-boundary point k = (0, 0, 1)", "distance_to_the_next_conduction_band_eV": 0.79, "hole_mass_mₑ": 20, "hole_masses_by_direction_mₑ": {"in the ab plane": 14, "along c": "over 50"}, "hole_density_of_states_mass_mₑ": 41, "effective_density_of_valence_states_at_300_K_per_cm3": 6.6e+21, "valence_top_at": "zone-boundary point k = (0.5, 0, 0.5)", "distance_to_the_next_valence_band_eV": 0.0}, "ground_state": {"method": "r²SCAN", "program": "dft", "energy_above_hull_meV_per_atom": 0, "magnetic_order": "none"}, "notes_on_the_results": {"notes": ["The valence band comes within 0.02 eV of its top at the zone-boundary point k = (0, 0, 1) too.", "Holes, whose edge lies at the zone-boundary point k = (0.5, 0, 0.5): 13.9 mₑ in the ab plane and over 310 along c, with a harmonic mean of 20.3. Their band comes within 0.02 eV of that edge at the zone-boundary point k = (0, 0, 1), where the gap counts as direct. Their density-of-states mass, with all bands and valleys, is 41.2 mₑ. At the edge's own wavevector, the next band lies 0.10 eV lower. Among the states within 0.1 eV of the edge, that vertical distance falls to zero."], "on_the_method": {"known_error": "We have no test on bands as narrow as its electrons' and holes', whose masses depend strongly on the functional, and whose real carriers often hop as small polarons."}}, "run_times": {"this_property": ["r²SCAN single point with band energies, 2 runs (9 atoms, 75 k-points): 5 s (bands at 1 k-point) and 8 s (bands at 40 k-points) on 4 vCPUs (Intel Xeon).", "r²SCAN single point with band energies, 3 runs (9 atoms, 75 k-points): from 10 s to 24 s (both of those: bands at 320 k-points) on 16 vCPUs, summing to 49 s.", "BoltzTraP2, band interpolation and Boltzmann transport (9 atoms, 6 bands, 205 irreducible k-points): 5 s on 4 vCPUs (AMD EPYC).", "Together these used 14 vCPU-minutes."]}}